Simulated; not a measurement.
{"formula": "Tl5Sb2Br12", "space_group": "C2/m", "property": "orbital make-up of the electronic states", "method": {"name": "r²SCAN+rVV10, with Löwdin's projections of the states", "program": "our DFT code", "known_error": "In our tests on 61 crystals, our DFT code and VASP agreed within 0.05 eV on a centre and 1 point on a share nine times in ten, but another choice of orbitals often changes a share by 10 to 60% of itself, and typically moves a centre by 0.1 eV, or by 0.3 for an early metal's d and 0.7 for a metal's p."}, "notes": ["Our DFT code projects the states on free atoms' orbitals, made orthogonal by Löwdin's method, and our own script averages over energy, so counts and shares are approximate.", "A shell's centre is the mean energy of the middle 80% of its filled states, over all its element's atoms, and its marks are the means around their 10% and 90% points. Its count includes its share of the bonds, so a formally empty shell has one too.", "Energies are from the valence-band top, and states are counted down to −17 eV. A shell may have gaps between its marks, so its centre is a mean and needn't be a level. Weight in a distant band can pull a mark far out, and the centre too.", "The shares of the highest filled and the lowest empty state are means over any states that are degenerate with them. Those within 0.3 eV can differ, since a flatter band nearby can outweigh that state.", "The rest of the states lies in shells that aren't named, such as most elements' outer s, or in no orbital, as between the atoms.", "These states are calculated without spin–orbit coupling, which would split Br 4p, Sb 5p and Tl 6p.", "The remaining notes are on the crystal's structure and ground state.", "r²SCAN+rVV10 can choose the wrong magnetic order, or give one to a crystal that really has none."], "caution": "The crystal's structure or ground state is in some doubt; see the notes after the results.", "structure": {"cell": {"a": 18.304, "b": 8.11, "c": 9.592, "beta": 114.5}, "sites": [["Tl", "2a", 0, 0, 0], ["Tl", "4i", 0.2504, 0, 0.0259], ["Tl", "4i", 0.2987, 0, 0.6266], ["Sb", "4h", 0, 0.2595, 0.5], ["Br", "4i", -0.0257, 0, 0.6733], ["Br", "4i", 0.5046, 0, 0.2904], ["Br", "8j", 0.1239, 0.2543, 0.079], ["Br", "8j", 0.1652, 0.2571, 0.6635]], "relaxed_in": "r²SCAN+rVV10", "starting_structure": "a calculated one from the Alexandria database"}, "values": {"filled_shells": {"Tl 6s": {"electrons_per_atom": 1.9, "centre_eV": -4.35, "lower_mark_eV": -5.9, "upper_mark_eV": -1.2}, "Tl 6p": {"electrons_per_atom": 0.9, "centre_eV": null, "lower_mark_eV": null, "upper_mark_eV": -1.7}, "Sb 5s": {"electrons_per_atom": 2.0, "centre_eV": -8.56, "lower_mark_eV": -12.3, "upper_mark_eV": -1.2}, "Sb 5p": {"electrons_per_atom": 2.1, "centre_eV": null, "lower_mark_eV": null, "upper_mark_eV": -3.6}, "Br 4p": {"electrons_per_atom": 5.3, "centre_eV": -2.6, "lower_mark_eV": -4.9, "upper_mark_eV": -1.2}}, "shares_within_0.3_eV_of_the_valence_band_top_percent": {"Br 4p": 57, "Tl 6s": 33, "Tl 6p": 4, "Sb 5p": 2, "Sb 5s": 1, "the rest": 3}, "shares_within_0.3_eV_of_the_conduction_band_bottom_percent": {"Br 4p": 55, "Tl 6s": 34, "Tl 6p": 4, "Sb 5p": 3, "Sb 5s": 1, "the rest": 3}, "shares_of_the_highest_filled_state_percent": {"Br 4p": 59, "Tl 6s": 32, "Tl 6p": 4, "Sb 5p": 2, "Sb 5s": 1, "the rest": 3}, "shares_of_the_lowest_empty_state_percent": {"Br 4p": 52, "Tl 6s": 31, "Sb 5p": 6, "Tl 6p": 6, "Sb 5s": 1, "the rest": 4}}, "ground_state": {"method": "r²SCAN+rVV10", "program": "our DFT code", "energy_above_hull_meV_per_atom": 85, "magnetic_order": "antiferromagnetic"}, "notes_on_the_results": {"notes": ["Part of Tl 6p lies far down, among the s bands, which pull its lower mark down to −14.8 eV, and can pull its centre too, which comes out at −5.03 eV, so neither is given as a value.", "Part of Sb 5p lies far down, among the s bands, which pull its lower mark down to −13.4 eV, and can pull its centre too, which comes out at −5.38 eV, so neither is given as a value.", "The remaining notes are on the crystal's structure and ground state.", "The crystal's relaxation moved far from the starting structure.", "The ground state's band edges weren't searched for again with spin–orbit coupling, so its gap with that may be too wide.", "In r²SCAN+rVV10, a gap as narrow as this crystal's is often half the real one, or less."]}, "run_times": {"this_property": ["Our DFT code, r²SCAN+rVV10 single point with density of states (38 atoms, 3×3×3 k-mesh, 180-point k-mesh for the density of states, spin-polarised): 7.7 min on 16 vCPUs (Intel Xeon)."]}}